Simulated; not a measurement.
{"formula": "La5CoAl2", "space_group": "Pbam", "property": "relaxed structure and formation energy", "method": {"name": "r²SCAN", "program": "dft", "known_error": "On alloys and other crystals with few anions or none in our tests, it missed measured formation enthalpies by 0.05 eV per atom and volumes by 1.5% on average. Its competing phases and elements may have used any of our builds. Put on one zero, their energies agreed within 0.13 meV per atom in nine of ten, but about one magnetic run in fifty ended in another state."}, "notes": ["A learned potential took the relaxation's first steps, and DFT finished it. No distortion of lower symmetry was looked for, except any that an order of spins or orbitals brings, so the crystal may be unstable against one.", "The hull is built from a list of measured and predicted phases of these elements, in the same method. Most of those were relaxed by a learned potential and then loosely by DFT, which in a few left the potential's cell as it was.", "In our tests the cohesive energies of 22 transition metals missed by 0.4 eV per atom on average, and a compound carries its elements' errors in proportion.", "The states at the Fermi level are averaged over about 0.1 eV.", "A label such as La1 counts that element's sites, in the structure's order.", "The formation energy is relative to double hcp La, ferromagnetic fcc Co (lower in r²SCAN than its usual form) and fcc Al.", "Our list of phases has no other structure of this formula, so none was compared.", "r²SCAN puts the magnetic metals Cr, Fe and Co too low in energy beside many of their compounds, so one that has been made can seem unstable, most of all where that element is among its competing phases. In our tests, the formation energies of CoSb, Co₂P, Zr₂Co, HfCo₂, FeGe, FeSi and Cr₃Si lay about 0.1 to 0.2 eV per atom above measured ones, but those of Pt's alloys with Cr or Fe (CrPt₃, FePt, FePt₃ and Fe₃Pt) lay about as far below."], "structure": {"cell": {"a": 8.118, "b": 12.046, "c": 4.896}, "sites": [["La", "2a", 0, 0, 0], ["La", "4g", 0.1276, 0.307, 0], ["La", "4h", 0.185, 0.573, 0.5], ["Co", "2c", 0, 0.5, 0], ["Al", "4h", 0.0793, 0.8369, 0.5]], "relaxed_in": "r²SCAN", "before_relaxation": {"source": "a calculated one from the Alexandria database", "space_group": "Pbam", "cell": {"a": 8.086, "b": 12.073, "c": 4.861}, "sites": [["La", "2a", 0, 0, 0], ["La", "4g", 0.1308, 0.3028, 0], ["La", "4h", 0.1839, 0.5727, 0.5], ["Co", "2c", 0, 0.5, 0], ["Al", "4h", 0.0788, 0.8369, 0.5]]}}, "values": {"formation_energy_eV_per_atom": -0.198, "energy_above_hull_meV_per_atom": 73, "cohesive_energy_eV_per_atom": 4.14, "band_gap_eV": 0.0, "states_at_fermi_level_per_eV_per_atom": 0.91, "unenhanced_sommerfeld_coefficient_mJ_per_K2_per_mol_of_atoms": 2.15, "density_g_per_cm3": 5.6, "volume_Å3_per_atom": 29.93, "magnetic_order": "none", "dimensions_of_bonding": 3, "is_polar": false, "nearest_neighbours_Å": {"La–Co": 2.55, "La–Al": 3.2}, "neighbours": {"La1": "4 Al at 3.20 Å and 8 La (4 at 3.65, 2 at 3.81 and 2 at 3.84 Å)", "La2": "1 Co at 2.55 Å, 4 Al (2 at 3.43 and 2 at 3.44 Å) and 8 La at 3.81 to 4.06 Å", "La3": "2 Co at 3.00 Å, 3 Al (1 at 3.29, 1 at 3.38 and 1 at 3.43 Å) and 9 La at 3.48 to 4.06 Å", "Co": "6 La (2 at 2.55 and 4 at 3.00 Å, the nearest two 180° apart) [octahedron, uneven bonds, angles 71 to 109°]", "Al": "9 La at 3.20 to 3.44 Å"}, "lowest_mixture_of_other_formulas": [{"formula": "La3Al", "space_group": "P6_3/mmc", "share_of_atoms": 0.643, "formation_energy_eV_per_atom": -0.259, "structure_is_from": "the Materials Project"}, {"formula": "CoAl", "space_group": "Pm-3m", "share_of_atoms": 0.179, "formation_energy_eV_per_atom": -0.537, "structure_is_from": "the Materials Project"}, {"formula": "La4Co", "space_group": "I4_1/amd", "share_of_atoms": 0.179, "formation_energy_eV_per_atom": -0.05, "structure_is_from": "Alexandria"}], "energy_above_that_mixture_meV_per_atom": 73}, "notes_on_the_results": {"notes": ["No lower state came from starting with parallel or opposed spins."]}, "run_times": {"relaxation_and_ground_state": ["The learned potential PET-OMat, first guess at the structure, which DFT may not use (16 atoms): 10 s on 4 vCPUs (AMD EPYC).", "r²SCAN single point, 2 runs (16 atoms): 31 s (108 k-points, light settings) and 53 s (24 k-points, spin-polarised) on 4 vCPUs (AMD EPYC).", "r²SCAN single point, 11 runs (16 atoms): from 22 s (192 k-points) to 59 s (108 k-points, spin-polarised, light settings) on 16 vCPUs (AMD EPYC), summing to 6.1 min.", "r²SCAN relaxation (16 atoms, 96 k-points, 6 steps): 27 s on 16 vCPUs (AMD EPYC).", "r²SCAN single point with band energies (16 atoms, 108 k-points, bands at 108 k-points): 40 s on 16 vCPUs (AMD EPYC).", "Together these used 2.0 vCPU-hours."]}}